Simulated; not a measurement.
{"formula": "NiInHfS3", "space_group": "P-1", "property": "relaxed structure and formation energy", "method": {"name": "r²SCAN", "program": "dft", "known_error": "On magnetic metals in our tests, it missed measured formation enthalpies by 0.08 eV per atom and volumes by 2% on average. Its competing phases and elements may have used any of our builds. Put on one zero, their energies agreed within 0.13 meV per atom in nine of ten, but about one magnetic run in fifty ended in another state."}, "notes": ["A learned potential took the relaxation's first steps, and DFT finished it. No distortion of lower symmetry was looked for, except any that an order of spins or orbitals brings, so the crystal may be unstable against one.", "The values with spin–orbit coupling rest on a further run, with no atom moved and the spins started along c. All the others leave it out.", "The hull is built from a list of measured and predicted phases of these elements, in the same method. Most of those were relaxed by a learned potential and then loosely by DFT, which in a few left the potential's cell as it was.", "In our tests the cohesive energies of 22 transition metals missed by 0.4 eV per atom on average, and a compound carries its elements' errors in proportion.", "A label such as Ni1 counts that element's sites, in the structure's order.", "Our list of phases has no other structure of this formula, so none was compared.", "r²SCAN can give a metal moments that are too large, or that the real one lacks, and can choose the wrong order."], "caution": "Some of these results are doubtful; see the notes after them.", "values": {"formation_energy_eV_per_atom": -1.066, "energy_above_hull_meV_per_atom": 105, "cohesive_energy_eV_per_atom": 4.78, "band_gap_eV": 0.0, "states_at_fermi_level_per_eV_per_atom": 0.18, "unenhanced_sommerfeld_coefficient_mJ_per_K2_per_mol_of_atoms": 0.44, "density_g_per_cm3": 6.01, "volume_Å3_per_atom": 20.62, "magnetic_order": "ferromagnetic", "kind_of_order_is_decided_in_this_method": false, "net_moment_μB_per_formula_unit": 1.0, "formation_energy_with_spin_orbit_eV_per_atom": -1.061, "band_gap_with_spin_orbit_eV": 0.0, "states_at_fermi_level_with_spin_orbit_per_eV_per_atom": 0.19, "dimensions_of_bonding": 3, "is_polar": false, "nearest_neighbours_Å": {"Ni–S": 2.26, "Hf–S": 2.53, "In–S": 3.03}, "neighbours": {"Ni1 and Ni2": "4 S at 2.26 to 2.28 Å, 4 Hf at 2.97 to 3.22 Å and 1 In at 3.42 to 3.43 Å [NiS₄ tetrahedron, angles 104 to 120°]", "In1": "8 S at 3.03 to 3.57 Å, 2 Ni at 3.59 and 3.65 Å and 1 In at 3.61 Å", "In2": "7 S at 3.03 to 3.42 Å, 2 Ni at 3.42 and 3.43 Å and 1 In at 3.61 Å [1 more S at 3.68 Å]", "Hf1 and Hf2": "6 S at 2.53 to 2.59 Å, 4 Ni at 2.97 to 3.22 Å and 2 Hf at 3.60 to 3.66 Å [HfS₆ octahedron, angles 88 to 95°]", "S1 and S2": "2 Ni at 2.26 to 2.28 Å (99 to 112° apart), 2 Hf at 2.53 to 2.59 Å and 2 In at 3.03 to 3.42 Å", "S3 and S5": "1 Ni at 2.26 to 2.28 Å, 2 Hf at 2.55 to 2.59 Å and 3 In at 3.05 to 3.57 Å", "S4": "1 Ni at 2.26 Å, 2 Hf at 2.53 and 2.56 Å and 2 In at 3.21 and 3.32 Å", "S6": "1 Ni at 2.26 Å, 2 Hf at 2.54 and 2.57 Å and 3 In (1 at 3.03, 1 at 3.49 and 1 at 3.52 Å)"}, "shortest_distances_of_other_pairs_Å": {"Ni–Ni": 3.45}, "lowest_mixture_of_other_formulas": [{"formula": "HfS2", "space_group": "P-3m1", "share_of_atoms": 0.5, "formation_energy_eV_per_atom": -1.804, "structure_is_from": "the Materials Project"}, {"formula": "Ni3In2S2", "space_group": "R-3m", "share_of_atoms": 0.389, "formation_energy_eV_per_atom": -0.488, "structure_is_from": "the Materials Project"}, {"formula": "InS", "space_group": "P6_3/mmc", "share_of_atoms": 0.111, "formation_energy_eV_per_atom": -0.707, "structure_is_by_analogy": true}], "energy_above_that_mixture_meV_per_atom": 105}, "structure": {"cell": {"a": 7.225, "b": 7.25, "c": 9.769, "alpha": 90.01, "beta": 90.41, "gamma": 104.73}, "sites": [["Ni", "2i", 0.0871, 0.0089, 0.2521], ["Ni", "2i", 0.0865, 0.5322, 0.2504], ["In", "2i", 0.4595, 0.1061, 0.7782], ["In", "2i", 0.493, 0.3727, 0.2746], ["Hf", "2i", 0.0003, 0.7521, 0.4932], ["Hf", "2i", 0.0011, 0.2525, 0.9944], ["S", "2i", 0.095, 0.7756, 0.7504], ["S", "2i", 0.1227, 0.2818, 0.7511], ["S", "2i", 0.2477, 0.5623, 0.4513], ["S", "2i", 0.2483, 0.5648, 0.0516], ["S", "2i", 0.2491, 0.0606, 0.0505], ["S", "2i", 0.2501, 0.0634, 0.453]], "relaxed_in": "r²SCAN", "before_relaxation": {"source": "a calculated one from the Alexandria database", "space_group": "Cmcm", "cell": {"a": 3.573, "b": 14.089, "c": 9.639}, "sites": [["Ni", "4c", 0, 0.4692, 0.25], ["In", "4c", 0, 0.7506, 0.25], ["Hf", "4a", 0, 0, 0], ["S", "4c", 0, 0.0646, 0.25], ["S", "8f", 0, 0.3752, 0.0572]]}}, "notes_on_the_results": {"notes": ["The states at the Fermi level are averaged over about 0.1 eV. Its bands overlap so little that this average may be what gives it most of them, so they and the Sommerfeld coefficient are only rough.", "The crystal's relaxation began in space group Cmcm with 12 atoms in the primitive cell, and didn't keep that symmetry.", "Through its 4 S, Ni1 shares edges with 3 In and 4 Hf, and corners with 2 Ni (Ni–S–Ni 99 to 112°) and 4 In. Through its 4 S, Ni2 shares edges with 3 In and 4 Hf, and corners with 2 Ni (Ni–S–Ni 99 to 112°) and 3 In. Through its 8 S, In1 shares faces with 2 In, edges with 3 Ni, 3 In and 6 Hf, and corners with 4 Ni, 1 In and 4 Hf. Through its 7 S, In2 shares faces with 2 In, edges with 3 Ni, 2 In and 4 Hf, and corners with 3 Ni, 1 In and 6 Hf. Through its 6 S, Hf1 shares edges with 4 Ni, 6 In and 2 Hf, and corners with 4 In and 2 Hf (Hf–S–Hf 140 to 150°). Through its 6 S, Hf2 shares edges with 4 Ni, 4 In and 2 Hf, and corners with 6 In and 2 Hf (Hf–S–Hf 140 to 150°).", "The formation energy is relative to ferromagnetic fcc Ni, tetragonal In, hcp Hf and orthorhombic S₈.", "The InS in the mixture lies 5 meV per atom below a measured form, which is in space group Pnnm (COD 1540925).", "The magnetic order is undecided, since the lowest states are too close to rank with confidence.", "It has no gap, as the valence and conduction bands overlap, by at least 0.06 eV.", "With spin–orbit coupling it has no gap, as the valence and conduction bands, of both spins together, overlap by at least 0.07 eV. Without it there is none, as they overlap by at least 0.06 eV. The two overlaps come from different k-points, so a change in them needn't all be the coupling's.", "Its bands, in r²SCAN, touch or overlap only slightly, and that functional can close a real gap."]}, "run_times": {"relaxation_and_ground_state": ["The learned potential PET-OMat, first guess at the structure, which DFT may not use (12 atoms): 12 s on 4 vCPUs (Intel Xeon).", "r²SCAN single point, 5 runs (12 atoms): from 18 s (144 k-points, light settings) to 41 s (144 k-points, spin-polarised, light settings) on 4 vCPUs (Intel Xeon), summing to 2.5 min.", "r²SCAN single point, 15 runs (spin-polarised): from 8 s (12 atoms, 192 k-points, light settings) to 85 s (48 atoms, 48 k-points, light settings) on 16 vCPUs, summing to 12 min.", "r²SCAN relaxation, 11 runs (spin-polarised): from 21 s (12 atoms, 768 k-points, 2 steps) to 37 min (48 atoms, 192 k-points, 10 steps) on 16 vCPUs, summing to 91 min.", "r²SCAN relaxation (48 atoms, 192 k-points, spin-polarised, 2 steps): 5.6 min on 32 vCPUs (Intel Xeon).", "r²SCAN single point with band energies, 4 runs (24 atoms, 192 k-points, spin-polarised): from 91 s (bands at 22 k-points) to 4.6 min (bands at 250 k-points) on 16 vCPUs, summing to 10 min.", "r²SCAN single point with density of states (24 atoms, 48 k-points, 384-point k-mesh for the density of states, spin-polarised): 38 s on 16 vCPUs (AMD EPYC).", "r²SCAN+SOC single point with density of states (24 atoms, 48 k-points, 384-point k-mesh for the density of states): 2.7 min on 16 vCPUs (AMD EPYC).", "r²SCAN+SOC single point with band energies (24 atoms, 48 k-points, bands at 20 k-points): 3.1 min on 16 vCPUs (Intel Xeon).", "Together these used 35 vCPU-hours."]}}